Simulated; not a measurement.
{"formula": "NiCu3", "space_group": "I4/mmm", "property": "optical response and colour of a metal", "method": {"name": "r²SCAN", "program": "dft", "known_error": "In our tests on 21 metals, its reflectance near 633 nm missed the measured one by 4 percentage points in the median, but by 19 to 28 in copper, TiN and AuAl₂, and in an earlier test by 38 in VN."}, "notes": ["The spectrum is that of independent particles, without local fields or spin–orbit coupling. The free electrons' damping isn't calculated, but taken as 0.1 eV. The transitions between bands are smeared by 0.1 eV, and their lifetimes, which would smooth peaks and dips, are left out.", "A reflectance is a flat surface's at normal incidence, and the colour is that of its mirror reflection in daylight. They and ε are means over polarisations. The film is free-standing and has that mean ε, and the sunlight is AM1.5G. The sphere is far smaller than the wavelength, and a value for a range is a mean over photon energy.", "r²SCAN puts the filled d bands of Cu too high, so any transitions from them begin too low, in a true metal by some tenths of an eV.", "The lowest plasmon is taken as the first energy at which ε₁ rises through zero with an ε₂ under 2, or under 5 if that zero is sharp. The strongest peak of energy loss can lie far higher. Over 8 eV ε₁ often grazes zero, so the plasmon can be many eV wide, and another zero could have counted. Its energy hasn't been tested against measurement."], "structure": {"cell": {"a": 3.573, "c": 6.974}, "sites": [["Ni", "2a", 0, 0, 0], ["Cu", "2b", 0, 0, 0.5], ["Cu", "4d", 0, 0.5, 0.25]], "relaxed_in": "r²SCAN", "starting_structure": "a calculated one from the Alexandria database"}, "values": {"unscreened_plasma_energy_of_free_electrons_eV": 6.27, "least_unscreened_plasma_energy_over_polarisations_eV": 6.11, "polarisation_of_plasmon_and_onset": "none, as they are those of the mean ε", "lowest_plasmon_eV": 10.83, "interband_onset_eV": null, "reflectance_percent": {"450 nm": 59, "550 nm": 64, "633 nm": 65, "650 nm": 65}, "permittivity_at_633_nm": {"ε1": -9.7, "ε2": 20}, "interband_ε2": {"0.5 eV": 20, "0.75 eV": 34, "1 eV": 36, "1.25 eV": 27, "1.5 eV": 23, "2 eV": 19, "3 eV": 9.9, "5 eV": 5.4}, "plasmonic_quality_−ε1/ε2_at_633_nm": 0.48, "colour_CIELAB": {"L*": 84, "a*": -1, "b*": 4, "C*": 4}, "sunlight_absorbed_by_an_opaque_piece_percent": 32, "daylight_through_a_10_nm_film_percent": 24, "width_of_hyperbolic_range_eV": 0.0, "absorption_of_a_small_sphere_in_water_um2_per_um3": {"400 to 700 nm": 18, "700 to 1350 nm": 4.6}, "mean_interband_ε2_from_800_to_2500_nm": 30}, "ground_state": {"method": "r²SCAN", "program": "dft", "energy_above_hull_meV_per_atom": 30, "magnetic_order": "none"}, "notes_on_the_results": {"notes": ["The free electrons' plasma energy is 6.27 eV (6.1 across c and 6.6 along c). The mean ε₁ first rises through zero at 4.75 eV, but with an ε₂ of 4.1 that is too damped to count as a plasmon. With such a loss a zero counts only if its width is under a fifth of its energy, and this one's width is 1.09 eV. The lowest zero that is sharp, or has little loss, is the plasmon at 10.83 eV.", "Up to 8 eV, the mean ε₂ of the transitions between bands has local peaks of 42 at 0.9 eV and 9.2 at 5.2 eV. It is already over 1 at 0.3 eV, the lowest energy that is looked at, so no onset is given. A clear window, in which it stays under 1 just above the plasmon, is looked for only where the plasmon lies under 5 eV.", "Between 0.5 and 5 eV, a small sphere of it in water absorbs with its most prominent peak at 4.40 eV, where its cross-section for each volume is 87 μm² per μm³ and ε is −1.7 + 4.7i. The sphere's plasmon needs ε₁ near −3.5 and a small ε₂."]}, "run_times": {"this_property": ["r²SCAN single point with independent-particle optics (4 atoms, 12×12×12 k-mesh, 21 empty bands): 4.1 min on 4 vCPUs (AMD EPYC)."]}}